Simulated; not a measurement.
{"formula": "SiO2", "space_group": "P6_222", "property": "point defect", "of": {"defect": "Si vacancy"}, "method": {"name": "r²SCAN supercell at one k-point, searched from several starting structures in PBEsol, corrected for its size, and set against HSE06's band edges", "program": "VASP 6.6.1, with our DFT code for the band edges and the permittivity, and pydefect 0.10.1 for the correction", "known_error": "This sort of defect wasn't checked systematically, but donors' levels deeper than 0.1 eV were 0.4 eV from measured ones on average, and anion vacancies' 0.6 eV; formation energies were 0.5 eV off for Schottky and Frenkel pairs, nearly all in halides, and a like calculation of neutral oxygen vacancies was 0.8 eV off."}, "notes": ["Charges from +2 to −4 were calculated, in a supercell of 72 atoms whose images lie 10.1 Å apart. There, at one mean-value k-point, away from Γ, VASP relaxed 43 defect structures with PBEsol, and then, with r²SCAN, the best at each charge that the defect held. A relaxation stops, often at its first step in the second functional, once it is predicted to gain under 4 meV more in the first or 8 meV in the second, and that gain is counted. One that runs out of steps may have up to 50 meV left. The size correction (after Kumagai and Oba) uses a static permittivity of 4.3 to 4.5 by axis.", "Only the nearest neighbours are listed, so longer bonds may be left out.", "The remaining notes are on the crystal's structure and ground state.", "A real form can lie above another if it is made at high pressure or temperature. DFT can also misrank two forms, as r²SCAN puts rutile above anatase, and hcp Co above bcc.", "The gap in r²SCAN is typically 20 to 30% too narrow, by our tests."], "caution": "Some of these results are doubtful; see the notes after them.", "structure": {"cell": {"a": 5.06, "c": 5.54}, "sites": [["Si", "3c", 0.5, 0, 0], ["O", "6j", 0.2083, 0.4166, 0.5]], "relaxed_in": "r²SCAN", "starting_structure": "a measured one from the Crystallography Open Database"}, "values": {"stable_charges": null, "transition_levels": null, "formation_energy_with_fermi_level_at_valence_band_top_eV": null, "formation_energy_with_fermi_level_in_mid_gap_eV": null}, "ground_state": {"method": "r²SCAN", "program": "our DFT code", "energy_above_hull_meV_per_atom": 10, "magnetic_order": "none"}, "notes_on_the_results": {"notes": ["The band edges are HSE06's, by our DFT code, 7.5 eV apart. Aligned by the mean electrostatic potential, HSE06's valence-band top lies 0.87 eV below r²SCAN's, and its conduction-band bottom 0.33 eV above r²SCAN's, whose gap is 6.29 eV with the supercell's settings. Unless it is said below, a deep level stays put while those edges move, so its depth changes by that edge's shift.", "The defect's levels aren't settled, since at a charge of −1 a run didn't finish or didn't settle, and at a charge of +2 and −4 the whole cell rearranged. Started from the same rearrangement, the perfect supercell falls by 0.35 eV in PBEsol, so at the search's rough settings the crystal itself isn't stable.", "The study goes on without counting those runs of the defect, so none of the numbers below is settled. That leaves no calculated state at a charge of −4, though one there may be stable. It may lie far lower, so any formation energy below may be far too high, and any charge beyond those that were calculated is a guess. Started from the distortion around one of the defect's states, the perfect supercell falls by 0.35 eV in PBEsol, and each state's energy may hold a gain of that kind. As the Fermi level rises through the gap, the defect's charge goes from +1 to 0, then −1, then −2, then −3. (+1/0) lies 1.79 eV above the valence-band top and 5.71 eV below the conduction-band bottom. (0/−1) isn't settled: it comes out 1.79 eV above the valence-band top and 5.70 eV below the conduction-band bottom, but would move towards the trapped hole's level by as much as that one is too deep. The crossing (0/−2) doesn't depend on that, and lies 3.17 eV above the valence-band top. (−1/−2) lies 4.54 eV above the valence-band top and 2.96 eV below the conduction-band bottom: its hole traps itself on a single O (one with 1 Si neighbour). That comes from the closed shell's own orbital, counted from the band edge, which avoids the self-interaction that spreads such a carrier. This level moves with that edge, so HSE06's shift is no part of its depth. (−2/−3) lies 5.31 eV above the valence-band top and 2.19 eV below the conduction-band bottom.", "At a charge of −3, with one unpaired electron and 93% of the atoms' spin on two O, one Si atom nearby moves 1.4 Å, to lie between two empty sites, and then has 4 O at 1.59 to 1.67 Å, while one other Si atom moves 1.4 Å towards the site. At a charge of −2, one Si atom nearby moves 1.5 Å, to lie between two empty sites, and then has 4 O at 1.61 to 1.68 Å, while one other Si atom moves 1.5 Å towards the site, and two O have formed a bond of 1.51 Å. At a charge of 0, its 4 nearest O (at first 1.61 Å away) move about 0.1 Å inwards, and 4 atoms have between them formed 2 O–O bonds of 1.48 Å. At a charge of +1, with one unpaired electron and 86% of the atoms' spin on four O, its 4 nearest O (at first 1.61 Å away) move about 0.1 Å inwards, and 4 atoms have between them formed 2 O–O bonds of 1.42 Å. At a charge of −1 the defect has the trapped hole. 91% of its orbital is on one O. The O's bond to Si, of 1.55 Å, lengthens by 0.09 Å.", "Formation energy, not settled: 6.71 eV with the Fermi level in mid-gap (6.87 eV at the valence-band top and −2.19 eV at the conduction-band bottom), under the conditions of growth that favour the defect most, with a chemical potential, counted from the element at 0 K, of −6.83 eV for Si, in equilibrium with O₂ gas at 1000 K and 1 bar. Under the conditions that favour it least, it costs 6.83 eV more. Where the energy is below zero, the defect would form until it had moved the Fermi level.", "At a charge of −1 the defect can capture an electron from the conduction-band bottom, which frees 2.96 eV. Its luminescence isn't settled, since its levels aren't, so these numbers are only for information. The atoms then move, by 2.5 amu^½ Å in mass-weighted distance, and give 1.33 eV to phonons, so the emission peaks at 1.62 eV. Of that relaxation, 0.54 eV is the correction for the cell's size, mostly for the ions' polarisation beyond it. The motion and its forces are only those within the cell. By the forces that set off that motion, the phonons' mean energy is 99 meV, and so the Huang–Rhys factor is 13. That makes the band 0.86 eV wide at half its height in the cold, and 0.88 eV at 300 K. The two states' parabolas cross 0.49 eV up, which is the classical barrier to capture without light. Any error in HSE06's gap passes into these energies.", "At a charge of +2, 0, −2 and −4 at least one starting structure didn't settle, or rearranged the whole cell, and is left out. At a charge of −2 or above, the vacancy's holes can bond the anions around it in many ways. So further starting structures brought those anions together, or moved one towards the empty site. The most promising new structures, if any, were also relaxed in r²SCAN, and count where it finds them clearly lower. A still lower one isn't ruled out.", "These further numbers aren't settled. States at a charge of +2 and −4 aren't counted, since the whole cell rearranged. If they are counted, then by r²SCAN's own states, at +2, +1, 0, −2, −3 and −4, without the trapped one, (+2/0) lies 1.93 eV above the valence-band top, and the uncounted state at a charge of −4 misses being stable by 0.27 eV. A rearranged cell's energy may include the 0.35 eV that the perfect supercell gains too.", "The remaining notes are on the crystal's structure and ground state.", "The crystal lies 10 meV per atom above another structure of this formula, a measured one (COD 9005017) in space group P3_221."]}, "run_times": {"this_property": ["Our DFT code, r²SCAN single point (9 atoms, 100 k-points): 3 s on 4 vCPUs (AMD EPYC 9R45).", "Our DFT code, HSE06 single point with band energies (9 atoms, 4×4×4 k-mesh, bands at 1 k-point): 11 s on 16 vCPUs (Intel Xeon).", "Our DFT code, r²SCAN single point with band energies (9 atoms, 6×6×6 k-mesh, bands at 4 k-points): 4 s on 4 vCPUs (Intel Xeon 6975P-C).", "Our DFT code, r²SCAN DFPT Γ-point phonons, permittivity and Born charges with their ground state (9 atoms, 100 k-points, further k-points of its own for the field's response): 21 s on 4 vCPUs (Intel Xeon 6975P-C).", "pydefect, finite-size charge corrections, 42 runs: 2 to 4 s each on 4 vCPUs, summing to 98 s.", "Its runs, timed or not, include those on the perfect crystal, and any on an element, but not those behind its hull of competing phases."]}}